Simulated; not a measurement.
{"formula": "Na3Y3TeS8", "space_group": "R-3m", "property": "refractive index and optical absorption", "method": {"name": "r²SCAN by independent particles, moved to HSE06's gap, without excitons, local fields, phonons or spin–orbit coupling", "program": "dft", "known_error": "In our tests on 54 crystals with direct gaps over 1.2 eV, it missed the refractive index measured below the gap by 3% on average, while Abbe numbers were about a quarter too high, and absorption near the edge was often only half the measured."}, "notes": ["If p, d or f levels of Te form a band edge, spin–orbit coupling mixes them, which can shrink the spread between polarisations.", "The onsets share the error of HSE06's gap. In our tests on 150 semiconductors to which it gave 1 to 4 eV, HSE06 missed the measured gap by 0.3 eV on average, and was up to about 1 eV too narrow in ionic ones.", "Coordinates of k are in the reciprocal axes of the conventional cell.", "The remaining notes are on the crystal's structure and ground state.", "The gap in r²SCAN is typically 20 to 30% too narrow, by our tests."], "caution": "Some of these results are doubtful; see the notes after them.", "structure": {"cell": {"a": 7.916, "c": 19.947}, "sites": [["Na", "9d", 0.5, 0, 0.5], ["Y", "9e", 0.5, 0, 0], ["Te", "3a", 0, 0, 0], ["S", "6c", 0, 0, 0.2577], ["S", "18h", 0.1621, 0.8379, 0.0744]], "relaxed_in": "r²SCAN", "starting_structure": "a calculated one from the Alexandria database"}, "values": {"refractive_index_at_long_wavelengths": 2.51, "electronic_permittivity": 6.31, "refractive_index_at_589_nm": 2.81, "refractive_index_at_589_nm_by_polarisation": {"across c": 2.94, "along c": 2.51}, "birefringence_at_long_wavelengths": 0.259, "birefringence_at_589_nm": 0.432, "abbe_number": null, "onset_of_direct_absorption_at_1_per_μm_eV": 2.65, "onset_above_band_gap_eV": 0.2, "onset_of_direct_absorption_at_10_per_μm_eV": 2.73, "direct_absorption_at_589_nm_per_μm": 0, "efficiency_of_an_ideal_solar_cell_0.5_μm_thick_by_direct_absorption_percent": 8.8}, "ground_state": {"method": "r²SCAN", "program": "dft", "energy_above_hull_meV_per_atom": 17, "magnetic_order": "none"}, "notes_on_the_results": {"notes": ["Every transition is moved up by 0.38 eV, which makes the least direct gap 2.65 eV, as in HSE06. The band gap in HSE06 is 2.45 eV, and without phonons nothing is absorbed between the two.", "The transition across r²SCAN's least direct gap, at the zone-boundary point k = (0.5, 0, 0.5), is allowed: its Kane energy 2|p|²/m is 2.64 eV, as a mean over polarisations (3.9 across c and 0.04 along c).", "Some polarisation reaches 1 per μm at 2.65 eV, and at 2.84 eV all of them do, a spread of 0.19 eV. By axis, it is first reached at 2.65 eV across c and 2.84 eV along c.", "Up to 10 eV, the mean ε₂, smoothed by 0.1 eV, has peaks of 6.3 at 3.0 eV, 5.9 at 3.6 eV, 9.0 at 4.4 eV and 7.1 at 7.1 eV.", "The mean index rises by 0.4361 from 656 to 486 nm, for an Abbe number of 4.2, which doesn't count, since the crystal absorbs at or near those wavelengths.", "Sunlight (AM1.5G) offers 6.9 mA/cm² above the band gap of 2.45 eV, of which a film 500 nm thick on a mirror, with no reflection at its front, absorbs 4.5 by direct transitions. With only the radiative loss of a perfect absorber with that gap, a film's efficiency would be 8.8%.", "Spin–orbit coupling, which is left out, narrows the least direct gap by 0.07 eV, and may move the onsets by as much."]}, "run_times": {"this_property": ["HSE06 single point with band energies (15 atoms, 3×3×3 k-mesh, bands at 4 k-points): 26 s on 16 vCPUs (Intel Xeon).", "r²SCAN single point with independent-particle optics (15 atoms, 4×4×4 k-mesh, 144 bands, k·p interpolation between the k-points): 30 s on 4 vCPUs (AMD EPYC).", "r²SCAN single point with independent-particle optics (15 atoms, 4×4×4 k-mesh, 1 k-point for the optics, 41 empty bands): 9 s on 4 vCPUs (AMD EPYC).", "Together these used 9.5 vCPU-minutes."]}}